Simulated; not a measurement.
{"formula": "La2ZnGa10", "space_group": "I4/mmm", "property": "orbital make-up of the electronic states", "method": {"name": "r²SCAN, with Löwdin's projections of the states", "program": "our DFT code", "known_error": "In our tests on 61 crystals, our DFT code and VASP agreed within 0.05 eV on a centre and 1 point on a share nine times in ten, but another choice of orbitals often changes a share by 10 to 60% of itself, and typically moves a centre by 0.1 eV, or by 0.3 for an early metal's d and 0.7 for a metal's p."}, "notes": ["Our DFT code projects the states on free atoms' orbitals, made orthogonal by Löwdin's method, and our own script averages over energy, so counts and shares are approximate.", "A shell's centre is the mean energy of the middle 80% of its filled states, over all its element's atoms, and its marks are the means around their 10% and 90% points. Its count includes its share of the bonds, so a formally empty shell has one too.", "In our tests against measurement (in arXiv:1505.05245 and arXiv:2007.11150), r²SCAN put the d states of Zn and Cd 1.6 to 3.2 eV too high.", "Energies are from the Fermi level, and states are counted down to −12 eV, or −17 for La 5d, Zn 3d, Ga 4s and Ga 4p. A shell may have gaps between its marks, so its centre is a mean and needn't be a level. Weight in a distant band can pull a mark far out, and the centre too.", "Densities of states are of both spins, and are converged to about 5%, except beside narrow peaks and in dips. Those at the Fermi level are averaged over about 0.1 eV, so beside a steep edge they take in its tail.", "The rest of the states lies in shells that aren't named, such as most elements' outer s, or in no orbital, as between the atoms. Most metals' empty p shells aren't projected on, so their neighbours' counts and shares take in part of that weight.", "The d shell of La is wide enough to take in part of the neighbours' states, so its weight in the filled states and at the Fermi level can be too high.", "The f shell of La is empty in the free atom, so its count is mixed in from other states, and its weight in the filled states and at the Fermi level depends much on the projection."], "structure": {"cell": {"a": 4.527, "c": 25.134}, "sites": [["La", "4e", 0, 0, 0.1469], ["Zn", "2a", 0, 0, 0], ["Ga", "4d", 0, 0.5, 0.25], ["Ga", "4e", 0, 0, 0.3011], ["Ga", "4e", 0, 0, 0.3986], ["Ga", "8g", 0, 0.5, 0.0515]], "relaxed_in": "r²SCAN", "starting_structure": "a guess, made by putting other elements into another crystal's structure, and relaxing or resizing it with learned potentials"}, "values": {"filled_shells": {"La 5d": {"electrons_per_atom": 2.0, "centre_eV": -3.03, "lower_mark_eV": -7.9, "upper_mark_eV": -0.7}, "La 4f": {"electrons_per_atom": 0.2, "centre_eV": -1.45, "lower_mark_eV": -4.7, "upper_mark_eV": -0.2}, "Zn 3d": {"electrons_per_atom": 9.9, "centre_eV": -8.24, "lower_mark_eV": -8.6, "upper_mark_eV": -7.9}, "Ga 4s": {"electrons_per_atom": 1.1, "centre_eV": -6.94, "lower_mark_eV": -10.2, "upper_mark_eV": -2.4}, "Ga 4p": {"electrons_per_atom": 2.1, "centre_eV": -3.85, "lower_mark_eV": -8.7, "upper_mark_eV": -1.1}}, "states_at_the_fermi_level_per_eV_per_atom": 0.26, "mean_states_per_eV_per_atom_in_ranges_from_the_fermi_level": {"−1.5 to 0 eV": 0.27, "−0.3 to 0 eV": 0.26, "0 to 0.3 eV": 0.33, "0 to 1.5 eV": 0.63}, "shares_at_the_fermi_level_percent": {"Ga 4p": 48, "La 5d": 20, "Ga 4s": 18, "La 4f": 8, "the rest": 5}, "states_at_the_fermi_level_per_eV_per_atom_of_its_element": {"La 5d": 0.33, "La 4f": 0.14, "Zn 3d": 0.011, "Ga 4s": 0.059, "Ga 4p": 0.16}}, "ground_state": {"method": "r²SCAN", "program": "our DFT code", "energy_above_hull_meV_per_atom": 8, "magnetic_order": "none"}, "notes_on_the_results": {"notes": ["Within 1.5 eV of the Fermi level the density of states, per eV and atom and averaged over about 0.1 eV, is highest (1.53) at the upper end of that range. Within 1.5 eV of the Fermi level it is lowest (0.21) at −0.80 eV."]}, "run_times": {"this_property": ["Our DFT code, r²SCAN single point with density of states (13 atoms, 8×8×8 k-mesh, 15×15×15 k-mesh for the density of states): 51 s on 16 vCPUs (AMD EPYC)."]}}